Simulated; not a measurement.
{"formula": "Tl2H2Se", "space_group": "C2/m", "property": "orbital make-up of the electronic states", "method": {"name": "r²SCAN+rVV10, with Löwdin's projections of the states", "program": "our DFT code", "known_error": "In our tests on 61 crystals, our DFT code and VASP agreed within 0.05 eV on a centre and 1 point on a share nine times in ten, but another choice of orbitals often changes a share by 10 to 60% of itself, and typically moves a centre by 0.1 eV, or by 0.3 for an early metal's d and 0.7 for a metal's p."}, "notes": ["Our DFT code projects the states on free atoms' orbitals, made orthogonal by Löwdin's method, and our own script averages over energy, so counts and shares are approximate.", "A shell's centre is the mean energy of the middle 80% of its filled states, over all its element's atoms, and its marks are the means around their 10% and 90% points. Its count includes its share of the bonds, so a formally empty shell has one too.", "Energies are from the valence-band top, and states are counted down to −12 eV, or −17 for Tl 6s, Tl 6p and Se 4p. A shell may have gaps between its marks, so its centre is a mean and needn't be a level. Weight in a distant band can pull a mark far out, and the centre too.", "The shares of the highest filled and the lowest empty state are means over any states that are degenerate with them. Those within 0.3 eV can differ, since a flatter band nearby can outweigh that state.", "The rest of the states lies in shells that aren't named, such as most elements' outer s, or in no orbital, as between the atoms.", "These states are calculated without spin–orbit coupling, which would split Se 4p and Tl 6p.", "The remaining notes are on the crystal's structure and ground state.", "Without spin–orbit coupling, a narrow gap in r²SCAN+rVV10 of a compound of Sb, Te, Hg or Tl can be too wide as well as too narrow.", "With spin–orbit coupling a gap in r²SCAN+rVV10 is usually too narrow, so it needn't be nearer the real one than the gap without."], "values": {"filled_shells": {"Tl 6s": {"electrons_per_atom": 1.8, "centre_eV": -4.83, "lower_mark_eV": -6.2, "upper_mark_eV": -1.2}, "Tl 6p": {"electrons_per_atom": 1.0, "centre_eV": null, "lower_mark_eV": null, "upper_mark_eV": -0.7}, "H 1s": {"electrons_per_atom": 1.0, "centre_eV": -6.72, "lower_mark_eV": -7.0, "upper_mark_eV": -6.3}, "Se 4p": {"electrons_per_atom": 4.5, "centre_eV": -2.05, "lower_mark_eV": -5.7, "upper_mark_eV": -0.7}}, "shares_within_0.3_eV_of_the_valence_band_top_percent": {"Se 4p": 56, "Tl 6p": 25, "Tl 6s": 16, "H 1s": 1, "the rest": 1}, "shares_within_0.3_eV_of_the_conduction_band_bottom_percent": {"Tl 6p": 83, "H 1s": 2, "Se 4p": 1, "Tl 6s": 1, "the rest": 13}, "shares_of_the_highest_filled_state_percent": {"Se 4p": 54, "Tl 6p": 29, "Tl 6s": 15, "H 1s": 2, "the rest": 1}, "shares_of_the_lowest_empty_state_percent": {"Tl 6p": 83, "H 1s": 4, "the rest": 13}}, "structure": {"cell": {"a": 7.239, "b": 4.181, "c": 9.579, "beta": 102.77}, "sites": [["Tl", "4i", 0.2768, 0, 0.8092], ["H", "4i", 0.4714, 0, 0.528], ["Se", "2a", 0, 0, 0]], "relaxed_in": "r²SCAN+rVV10", "starting_structure": "a calculated one from the Alexandria database"}, "ground_state": {"method": "r²SCAN+rVV10", "program": "our DFT code", "energy_above_hull_meV_per_atom": 65, "magnetic_order": "none"}, "notes_on_the_results": {"notes": ["Part of Tl 6p lies far down, among the s bands, which pull its lower mark down to −11.8 eV, and can pull its centre too, which comes out at −3.05 eV, so neither is given as a value."]}, "run_times": {"this_property": ["Our DFT code, r²SCAN+rVV10 single point with density of states (5 atoms, 147 k-points, 1,536-point k-mesh for the density of states): 14 s on 16 vCPUs (Intel Xeon)."]}}